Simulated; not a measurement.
{"formula": "Ba2Co2Ge2N", "space_group": "P-1", "property": "magnetic moments under pressure", "method": {"name": "r²SCAN, from cells of slightly less and more volume with the shape and atoms relaxed, at 0 K", "program": "dft", "known_error": "In our tests of r²SCAN on three strongly magnetic metals, the net moment's fall with pressure was within 12% of the measured one in two of them, but three times too small in YFe₂, and in 29 crystals whose d ln m/d ln V was 1 or more, another meta-GGA found no magnetic order in half, and typically differed by a factor of two in the rest."}, "notes": ["The remaining notes are on the crystal's structure and ground state.", "r²SCAN can give a metal moments that are too large, or that the real one lacks, and can choose the wrong order.", "r²SCAN puts the magnetic metals Cr, Fe and Co too low in energy beside many of their compounds, so this crystal's energy above the hull may be too high."], "caution": "The crystal's structure or ground state is in some doubt; see the notes after the results.", "values": {"log_moment_slope_with_log_volume": 2.47, "hydrostatic_bulk_modulus_GPa": 50.4}, "structure": {"cell": {"a": 4.196, "b": 6.125, "c": 6.518, "alpha": 99.55, "beta": 106.56, "gamma": 104.52}, "sites": [["Ba", "2i", 0.2568, 0.8052, 0.6843], ["Co", "2i", 0.0483, 0.2645, 0.9324], ["Ge", "2i", 0.4487, 0.6177, 0.1864], ["N", "1a", 0, 0, 0]], "relaxed_in": "r²SCAN", "starting_structure": "a calculated one from the Alexandria database"}, "ground_state": {"method": "r²SCAN", "program": "dft", "energy_above_hull_meV_per_atom": 15, "magnetic_order": "antiferromagnetic"}, "notes_on_the_results": {"notes": ["With 2% less and more volume (steps of 0.02 in ln V), and the shape and atoms relaxed, in the same magnetic order, the pressure changes by +1.07 and −0.94 GPa, which is a bulk modulus of 50.4 GPa. Each 1% of volume changes a by 0.27%, b by 0.19% and c by 0.50%, and the angles too.", "The integral of the spin density's size, which is 0.34 μB per atom, changes by −5.02% when squeezed and by +4.86% when stretched, so d ln m/d ln V is 2.47.", "The remaining notes are on the crystal's structure and ground state.", "The crystal's relaxation began in space group C2/m with 7 atoms in the primitive cell, and didn't keep that symmetry.", "Against the structure on which the magnetic orders were first compared, the lowest one's relaxation strains the crystal by up to 7.0% and shifts atoms by up to 0.23 Å."]}, "run_times": {"this_property": ["r²SCAN relaxation in a fixed cell, 9 runs (14 atoms, 320 k-points, spin-polarised): from 84 s (2 steps) to 3.3 min (5 steps) on 16 vCPUs (AMD EPYC), summing to 22 min."]}}